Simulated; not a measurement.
{"formula": "LaHSe", "space_group": "P6_3/mmc", "property": "orbital make-up of the electronic states", "method": {"name": "r²SCAN, with Löwdin's projections of the states", "program": "our DFT code", "known_error": "In our tests on 61 crystals, our DFT code and VASP agreed within 0.05 eV on a centre and 1 point on a share nine times in ten, but another choice of orbitals often changes a share by 10 to 60% of itself, and typically moves a centre by 0.1 eV, or by 0.3 for an early metal's d and 0.7 for a metal's p."}, "notes": ["Our DFT code projects the states on free atoms' orbitals, made orthogonal by Löwdin's method, and our own script averages over energy, so counts and shares are approximate.", "A shell's centre is the mean energy of the middle 80% of its filled states, over all its element's atoms, and its marks are the means around their 10% and 90% points. Its count includes its share of the bonds, so a formally empty shell has one too.", "Energies are from the valence-band top, and states are counted down to −12 eV, or −17 for La 5d and Se 4p. A shell may have gaps between its marks, so its centre is a mean and needn't be a level. Weight in a distant band can pull a mark far out, and the centre too.", "The shares of the highest filled and the lowest empty state are means over any states that are degenerate with them. Those within 0.3 eV can differ, since a flatter band nearby can outweigh that state.", "The rest of the states lies in shells that aren't named, such as most elements' outer s, or in no orbital, as between the atoms. Most metals' empty p shells aren't projected on, so their neighbours' counts and shares take in part of that weight.", "The d shell of La is wide enough to take in part of the neighbours' states, so its weight in the filled states can be too high.", "The f shell of La is empty in the free atom, so its count is mixed in from other states, and its weight in the filled states depends much on the projection.", "r²SCAN puts the empty f levels of La too low, so their share of the lowest empty states can be too high.", "These states are calculated without spin–orbit coupling, which would split Se 4p.", "The remaining notes are on the crystal's structure and ground state.", "The gap in r²SCAN is typically 20 to 30% too narrow, by our tests."], "caution": "The crystal's structure or ground state is in some doubt; see the notes after the results.", "values": {"filled_shells": {"La 5d": {"electrons_per_atom": 1.9, "centre_eV": null, "lower_mark_eV": null, "upper_mark_eV": -0.5}, "La 4f": {"electrons_per_atom": 0.2, "centre_eV": -0.82, "lower_mark_eV": -3.0, "upper_mark_eV": -0.3}, "H 1s": {"electrons_per_atom": 1.1, "centre_eV": -1.63, "lower_mark_eV": -3.1, "upper_mark_eV": -0.4}, "Se 4p": {"electrons_per_atom": 4.6, "centre_eV": -1.34, "lower_mark_eV": -2.8, "upper_mark_eV": -0.5}}, "shares_within_0.3_eV_of_the_valence_band_top_percent": {"Se 4p": 52, "H 1s": 24, "La 5d": 14, "La 4f": 9, "the rest": 2}, "shares_within_0.3_eV_of_the_conduction_band_bottom_percent": {"La 5d": 54, "La 4f": 31, "H 1s": 3, "Se 4p": 3, "the rest": 9}, "shares_of_the_highest_filled_state_percent": {"Se 4p": 46, "H 1s": 33, "La 4f": 16, "La 5d": 4, "the rest": 1}, "shares_of_the_lowest_empty_state_percent": {"La 5d": 60, "La 4f": 25, "H 1s": 3, "the rest": 11}}, "structure": {"cell": {"a": 4.124, "c": 8.073}, "sites": [["La", "2c", "1/3", "2/3", 0.25], ["H", "2d", "1/3", "2/3", 0.75], ["Se", "2a", 0, 0, 0]], "relaxed_in": "r²SCAN", "starting_structure": "a calculated one, made by putting other elements into a structure from the Materials Project or the Crystallography Open Database and relaxing it with the learned potential PET-OMat"}, "ground_state": {"method": "r²SCAN", "program": "our DFT code", "energy_above_hull_meV_per_atom": 0, "magnetic_order": "none"}, "notes_on_the_results": {"notes": ["Part of La 5d lies far down, among the s bands, which pull its lower mark down to −8.1 eV, and can pull its centre too, which comes out at −1.94 eV, so neither is given as a value.", "The remaining notes are on the crystal's structure and ground state.", "Learned potentials relaxed some other structures of this formula and put them higher, and DFT didn't calculate them, so one may still be lower."]}, "run_times": {"this_property": ["Our DFT code, r²SCAN single point with density of states (6 atoms, 147 k-points, 1,792-point k-mesh for the density of states): 24 s on 4 vCPUs (Intel Xeon)."]}}